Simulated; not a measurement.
{"title": "Selective deposition: binding and first reactions of Ru(acac)₃ [tris(acetylacetonato)ruthenium] on amorphous HfO₂ with 6.7 OH per nm²", "notation": "A star marks what is bound to the surface. acac is acetylacetonato.", "series": [{"series": "Selective deposition: Ru(acac)₃ [tris(acetylacetonato)ruthenium] on each surface", "what_changes": "the surface"}, {"series": "Selective deposition: each precursor on amorphous HfO₂ with 6.7 OH per nm²", "what_changes": "the precursor"}], "method": {"slab": "The slab was cut from a glass that the learned potential PET-MAD-S 1.6 quenched from the melt, and that r²SCAN+rVV10 relaxed to zero stress. Its lower part is held, and carries three split water molecules. That potential placed the water, and annealed the slab, and r²SCAN+rVV10 then chose among several forms. The cell holds 2 copies of that patch, and the counts and areas in its description are for one. For this record DFT relaxed all but the 98 held atoms of the slab's 210 (Hf₅₆H₂₈O₁₂₆), in a periodic cell of 15.25 by 15.68 Å at 91° (2.39 nm²) that is 35 Å high.", "dft": "Plane-wave PAW DFT, with a cutoff of 540 eV (around which the plane waves fade out), the Γ point alone, Gaussian smearing of 0.01 eV and a dipole correction. Each gas is one molecule in a box, at the same cutoff. Structures were converged on r²SCAN+rVV10's own forces, to 0.03 eV/Å unless a doubt says otherwise, by our optimiser, in which a learned potential only chooses the next point. Each energy is then a single point with a search for lower electronic states, magnetic ones included. The values in HSE06-D3(BJ), optB88-vdW and rev-vdW-DF2 are such single points on r²SCAN+rVV10's structures, and not those methods' own minima or saddles. ωB97M-V was run only where r²SCAN+rVV10 gives the slab a gap of over 1.2 eV in all the states concerned.", "search_for_poses": "Poses of the whole molecule were proposed by the learned potential PET-MAD-S 1.6.0 and another learned potential, from 240 starts and by brief heating. DFT relaxed 7 of the lowest. The bound state is the lowest that stayed whole, of those and of the reactions' own starts, and a lower one may exist.", "search_for_reactions": "The sorts of reaction were chosen by rule, from the molecule's groups and the face's sites. Each was searched with the potential PET-MAD (PET-MAD-S 1.6, learned from r²SCAN without spin), with D3(BJ) added, from many docked starts at a few sites of each kind and from the lowest poses, by climbing from half-made bonds and by driving them. A second search with a learned potential proposed further paths. DFT followed the likeliest paths of the likeliest sorts, going by their tops and by how firmly their products are held. A product is its own path's, and a lower one may lie at another site. A saddle has a negative curvature in DFT, and was followed down on both sides. No barrier was searched for between the gas, the bound state and a path's own start. A lower path, or another reaction altogether, may exist.", "warnings": "The optimiser's points go through the program's interface for dynamics, which can warn of a trajectory's energy whenever the search jumps to an unrelated structure. A real change of electronic state at a given structure shows against its single point, and is then listed as a doubt.", "states": "All of these are r²SCAN+rVV10's, unless a key names another method. An atom's number is its place in the cell, and a bonded neighbour is any atom within about 1.3 times the sum of the covalent radii, which at a saddle can be a mere contact. Energies count from the surface before the step, with any arriving gas far away. An imaginary wavenumber is from DFT's curvature along a direction that the optimiser's model gave, so its size is a lower limit. Atoms' moments are Hirshfeld's. A slab's gap and edges are those of the whole thin slab at its k-points, surface states and underside included, so they aren't the material's own. Where a molecule has no bound empty level, its LUMO is a state of its box. The dipole is the whole cell's, and is positive where its positive end is on top. Lists of vibrations hold the other atoms still, and so can give a smaller imaginary one. Positions are those of the molecule and the atoms that hold it, with the vacuum along +z."}, "known_errors": ["This method's transition states missed our check against measurements: r²SCAN+rVV10 put 18 of 19, mostly of small molecules on silicon and metals, lower against the gas than experiments do, and was off by 0.38 eV on average (76% of their mean size, or 3.7 decades in a rate at 250 °C), and rev-vdW-DF2 by 0.30 eV (59%). A second check judged r²SCAN+rVV10's mean errors by pass marks that we fixed beforehand. Its measurements are mostly of small molecules, and its desorptions mostly of weakly bound ones, near 200 K. The 55 free-energy barriers to desorption from metals were 22% off, mostly too high, which passes, but is no better than guessing one value for all (rev-vdW-DF2 was 30% off, mostly too low, and misses). Without Au and Ag r²SCAN+rVV10's error is 32%, which would miss. The 31 on bare oxides and graphite were 18% off, which passes (rev-vdW-DF2 was 29% off, and misses). The 20 prefactors of desorption were 1.5 decades off, mostly too high, which only just passes, but is no better than guessing one value for all. The 16 free-energy barriers to a first reaction on metals were 26% off, mostly too low, which misses (rev-vdW-DF2 was 26% off, mostly too low, and misses). The 14 free-energy barriers to a layer's decomposition on metals were 51% off, mostly too high, which misses, and is no better than guessing one value for all (rev-vdW-DF2 was 50% off, and misses). The worst was four times too high, in a perfect layer that left its fragments no free site, and 3 more layers gave no value. The 10 chances that a precursor reacts at a collision were 4.2 decades off, too high in 8, which misses, and is no better than guessing one value for all (rev-vdW-DF2 was 4.0 decades off, too high in 8, and misses). About half of those references are our estimates from the dose that saturates a face, whereas the calculation is for its best site. The 12 chances that H₂ or CH₄ reacts at a collision with a metal were 1.6 decades off, too high in 12, which passes (rev-vdW-DF2 was 1.0 decades off, too high in 10, and passes). The 43 full layers' densities were 27% off, which misses. On metals the outcome was right for 42 of 43 molecules that react on heating, and 18 of 27 that leave whole, which misses. Another 5 of its slowest cases hadn't ended. No rate was checked for a precursor of Mo, Ru or Hf, on a native oxide, or for any precursor on a layer.", "In r²SCAN+rVV10, 39 bound states moved by 0.02 eV on average (1% of the binding), and by 0.2 eV at most. The tops of 34 fastest reactions moved by 0.11 eV (11% of the barrier): four were lower by 0.1 to 0.5 eV, and three were higher, the worst by 0.8 and 1.2 eV. Once a slower reaction's top fell by 0.5 eV, which made it the fastest. Both searches share their potentials and their rules for sites, so they can miss the same path.", "Outside the rates, energies are electronic ones, extrapolated to no smearing, with no zero-point, thermal or entropy terms and no spin–orbit coupling. They hold for this slab and coverage, and the slab's size wasn't varied for this case.", "The face is one ideal slab, without steps, defects or impurities other than any that its description names, and it carries one such molecule in each cell.", "These are calculated steps on ideal slabs, and no forecast of whether or where a film grows, even where the methods agree. A rule that we built on such steps called 22 of 50 published cases of selective deposition rightly (44%), where always saying “no selectivity” gets 25."], "doubts": ["This is one patch of 1.2 nm² of one glass, whose sites differ from each other and from other patches'."], "binding": {"value": {"quantity": "adsorption energy, which is negative where it binds. With its sign turned it's the barrier to desorption, if none lies in the way of adsorption", "eV": {"r²SCAN+rVV10": -1.56, "HSE06-D3(BJ)": -1.85, "optB88-vdW": -1.68, "rev-vdW-DF2": -1.19}, "agreement": "The slab's 4 methods with dispersion agree on the sign, and span 0.66 eV, or 42% of r²SCAN+rVV10's value."}, "relaxed_poses_above_the_lowest_in_r²SCAN+rVV10_eV": "0.00, 0.07, 0.12, 0.15, 0.21, 0.27, 0.27. These are the relaxations' own energies, before any search for a lower magnetic state.", "held_by": "2 hydrogen bonds between its O and the face's H", "shortest_distances_Å": {"its O to the face's H": 1.68}, "states": {"the surface alone": {"bonded_neighbours_Å": {"Hf146": "O117 1.95, O126 2.05, O151 2.08, O153 2.09, O132 2.20, O133 2.23", "H209": "O153 0.98"}, "bader_charges_e": {"Hf146": 2.67, "H209": 0.63}, "gap_eV": {"r²SCAN+rVV10": 4.28, "HSE06-D3(BJ)": 5.3}, "band_edges_from_the_vacuum_eV": {"r²SCAN+rVV10": {"highest_filled": -5.68, "lowest_empty": -1.39}, "HSE06-D3(BJ)": {"highest_filled": -6.37, "lowest_empty": -1.07}}, "dipole_e_Å": 0.91}, "the free molecule": {"bonded_neighbours_Å": {"Ru211": "O218 1.99, O214 1.99, O228 1.99, O242 2.00, O246 2.01, O232 2.01", "O232": "C230 1.27, Ru211 2.01", "O242": "C241 1.28, Ru211 2.00"}, "bader_charges_e": {"Ru211": 1.73, "O232": -1.15, "O242": -1.15}, "moments_muB": {"molecule": 1.0, "Ru211": 0.79}, "homo_lumo_gap_eV": {"r²SCAN+rVV10": 0.85, "HSE06-D3(BJ)": 2.41}}, "the bound molecule": {"bonded_neighbours_Å": {"Hf146": "O117 1.97, O126 2.07, O151 2.07, O153 2.08, O132 2.23, O133 2.28", "H209": "O153 0.98", "Ru211": "O228 1.98, O218 2.00, O214 2.00, O232 2.02, O246 2.02, O242 2.04", "O232": "C230 1.28, Ru211 2.02", "O242": "C241 1.29, Ru211 2.04"}, "bader_charges_e": {"Hf146": 2.7, "H209": 0.65, "Ru211": 1.7, "O232": -1.18, "O242": -1.18, "sum over the atoms from the gas": 0.03}, "moments_muB": {"cell": 1.0, "Ru211": 0.78}, "gap_eV": {"r²SCAN+rVV10": 0.88, "HSE06-D3(BJ)": 2.43}, "dipole_e_Å": 1.31}}, "vibrations": {"method": "r²SCAN+rVV10, harmonic, with imaginary wavenumbers written as negative", "moving_atoms": "C15H23O7Ru", "zero_point_energy_less_the_reactants_eV": 0.04, "wavenumbers_per_cm": [3607, 3292, 3198, 3178, 3174, 3144, 3144, 3139, 3131, 3130, 3128, 3096, 3095, 3090, 3089, 3087, 3075, 3034, 3018, 3018, 3014, 3005, 2997, 1583, 1563, 1556, 1553, 1542, 1535, 1492, 1485, 1482, 1476, 1475, 1474, 1466, 1464, 1459, 1453, 1450, 1447, 1412, 1406, 1389, 1387, 1384, 1383, 1379, 1378, 1372, 1301, 1292, 1290, 1220, 1214, 1212, 1080, 1063, 1047, 1045, 1044, 1043, 1040, 1038, 1038, 1031, 1028, 1027, 967, 964, 960, 956, 945, 944, 943, 807, 793, 784, 744, 714, 699, 688, 679, 678, 668, 662, 651, 643, 605, 576, 566, 557, 557, 553, 546, 477, 467, 452, 446, 441, 430, 392, 361, 334, 324, 301, 300, 281, 264, 257, 253, 236, 224, 213, 209, 196, 188, 181, 179, 175, 165, 160, 154, 127, 118, 112, 105, 94, 83, 68, 64, 60, 54, 47, 40, 37, 27, 21]}, "positions_Å": "O117 12.14 2.61 13.54; O126 14.92 2.77 14.29; O132 13.41 4.53 15.04; O133 11.76 0.53 14.91; Hf146 13.12 2.33 15.22; O151 14.23 0.58 15.37; O153 11.96 3.27 16.67; H209 11.64 2.90 17.52; Ru211 13.36 1.62 19.61; C212 17.08 -0.40 20.08; C213 15.62 -0.18 19.83; O214 15.20 1.00 20.10; C215 14.84 -1.23 19.32; C216 13.52 -1.17 18.87; C217 12.78 -2.43 18.58; O218 12.85 -0.09 18.71; H219 17.66 0.00 19.24; H220 17.32 -1.45 20.19; H221 17.39 0.15 20.97; H222 15.31 -2.21 19.28; H223 12.19 -2.34 17.66; H224 12.07 -2.60 19.39; H225 13.44 -3.29 18.51; C226 11.11 -0.19 22.72; C227 11.39 0.64 21.51; O228 12.63 0.81 21.26; C229 10.33 1.19 20.78; C230 10.44 2.05 19.68; C231 9.23 2.73 19.12; O232 11.54 2.35 19.11; H233 11.58 -1.17 22.59; H234 11.57 0.27 23.59; H235 10.04 -0.32 22.89; H236 9.33 0.99 21.14; H237 9.25 2.65 18.03; H238 9.28 3.79 19.38; H239 8.32 2.28 19.52; C240 16.40 3.08 17.20; C241 15.27 3.22 18.16; O242 14.30 2.39 17.97; C243 15.33 4.18 19.16; C244 14.46 4.26 20.27; C245 14.48 5.48 21.14; O246 13.64 3.36 20.60; H247 16.81 2.07 17.33; H248 17.19 3.81 17.40; H249 16.05 3.17 16.18; H250 16.14 4.89 19.12; H251 15.44 5.99 21.10; H252 13.71 6.18 20.77; H253 14.23 5.22 22.16"}, "reactions": [{"sort": "exchange of its acac with the face's O–H", "equation": "O–H* + Ru(acac)₃ → O–Ru(acac)₂* + Hacac", "reacting_bonds": {"where_the_path's_search_began": "at an OH bonded to two Hf, with that group's own hydrogen", "bonds_to_form": ["H198–O232", "Ru211–O144"], "bonds_to_break": ["O144–H198"], "bonds_free_to_break_or_stay": ["Ru211–O228", "Ru211–O232"]}, "outcome": "Two saddles were found on the path.", "values": [{"quantity": "barrier, from the bound molecule to the highest saddle", "eV": {"r²SCAN+rVV10": 1.3, "HSE06-D3(BJ)": 1.51, "optB88-vdW": 1.31, "rev-vdW-DF2": 1.3}, "agreement": "The slab's 4 methods with dispersion span 0.21 eV, or 16% of r²SCAN+rVV10's value."}, {"quantity": "energy of the highest saddle, from the reactants apart", "eV": {"r²SCAN+rVV10": -0.26, "HSE06-D3(BJ)": -0.34, "optB88-vdW": -0.37, "rev-vdW-DF2": 0.11}, "agreement": "The slab's 4 methods with dispersion disagree on the sign, and span 0.48 eV, or 185% of r²SCAN+rVV10's value."}, {"quantity": "reaction energy with all the products on the surface, from the reactants apart", "eV": {"r²SCAN+rVV10": -0.94, "HSE06-D3(BJ)": -1.01, "optB88-vdW": -1.06, "rev-vdW-DF2": -0.57}, "agreement": "The slab's 4 methods with dispersion agree on the sign, and span 0.49 eV, or 52% of r²SCAN+rVV10's value."}, {"quantity": "reaction energy with the by-product in the gas, from the reactants apart", "eV": {"r²SCAN+rVV10": -0.49, "HSE06-D3(BJ)": -0.76, "optB88-vdW": -0.49, "rev-vdW-DF2": -0.3}, "agreement": "The slab's 4 methods with dispersion agree on the sign, and span 0.46 eV, or 94% of r²SCAN+rVV10's value."}, {"quantity": "desorption energy of the by-product, which includes the surface's relaxation afterwards, with no barrier searched for", "eV": {"r²SCAN+rVV10": 0.45, "HSE06-D3(BJ)": 0.25, "optB88-vdW": 0.57, "rev-vdW-DF2": 0.27}, "agreement": "The slab's 4 methods with dispersion agree on the sign, and span 0.32 eV, or 71% of r²SCAN+rVV10's value."}], "states": [{"state": "the path's start", "is": "a minimum", "energy_eV": -1.25, "lengths_Å": {"H198–O232": 1.79, "Ru211–O144": 3.8, "O144–H198": 0.98, "Ru211–O228": 2.01, "Ru211–O232": 2.0}, "bonded_neighbours_Å": {"O144": "H198 0.98, Hf148 2.13, Hf110 2.17", "H198": "O144 0.98", "Ru211": "O214 1.99, O246 1.99, O242 2.00, O232 2.00, O228 2.01, O218 2.02", "O228": "C227 1.26, Ru211 2.01", "O232": "C230 1.30, Ru211 2.00"}, "bader_charges_e": {"O144": -1.35, "H198": 0.64, "Ru211": 1.71, "O228": -1.15, "O232": -1.18, "sum over the atoms from the gas": 0.01}, "moments_muB": {"cell": 1.0, "Ru211": 0.78}, "gap_eV": {"r²SCAN+rVV10": 0.9, "HSE06-D3(BJ)": 2.45}, "dipole_e_Å": 1.22, "other_bonds_since_the_reactants": "O102–Hf110 parted"}, {"state": "saddle 1", "is": "a saddle", "energy_eV": -0.26, "lengths_Å": {"H198–O232": 1.65, "Ru211–O144": 2.56, "O144–H198": 0.98, "Ru211–O228": 2.06, "Ru211–O232": 2.31}, "angles_deg": {"O144–H198–O232": 132, "Ru211–O232–H198": 83, "H198–O144–Ru211": 85, "O228–Ru211–O144": 109, "O232–Ru211–O144": 59}, "imaginary_wavenumber_per_cm": 75, "bonded_neighbours_Å": {"O144": "H198 0.98, Hf148 2.16, Hf110 2.16", "H198": "O144 0.98", "Ru211": "O214 1.96, O242 2.02, O218 2.04, O246 2.05, O228 2.06, O232 2.31", "O228": "C227 1.28, Ru211 2.06", "O232": "C230 1.26, Ru211 2.31"}, "bader_charges_e": {"O144": -1.33, "H198": 0.64, "Ru211": 1.66, "O228": -1.18, "O232": -1.21}, "moments_muB": {"cell": 1.0, "Ru211": 0.78}, "gap_eV": {"r²SCAN+rVV10": 1.19, "HSE06-D3(BJ)": 2.65}, "dipole_e_Å": 1.78, "other_bonds_since_the_reactants": "Hf48–O102 formed, and O102–Hf110 parted"}, {"state": "intermediate 1", "is": "a minimum", "energy_eV": -1.23, "lengths_Å": {"H198–O232": 2.1, "Ru211–O144": 2.09, "O144–H198": 0.98, "Ru211–O228": 2.02, "Ru211–O232": 3.58}, "other_bonds_since_the_reactants": "Hf48–O102, Hf110–O218, Hf146–O232 and Hf148–O194 formed, and O102–Hf110 parted"}, {"state": "saddle 2", "is": "a saddle", "energy_eV": -0.93, "lengths_Å": {"H198–O232": 1.1, "Ru211–O144": 2.05, "O144–H198": 1.38, "Ru211–O228": 2.04, "Ru211–O232": 3.35}, "angles_deg": {"O144–H198–O232": 166, "Ru211–O232–H198": 39, "H198–O144–Ru211": 96, "O228–Ru211–O144": 87, "O232–Ru211–O144": 47}, "imaginary_wavenumber_per_cm": 110, "bonded_neighbours_Å": {"O144": "Ru211 2.05, Hf148 2.19, Hf110 2.27", "H198": "O232 1.10", "Ru211": "O242 1.98, O246 1.99, O214 2.00, O218 2.03, O228 2.04, O144 2.05", "O228": "C227 1.27, Ru211 2.04", "O232": "H198 1.10, C230 1.29"}, "bader_charges_e": {"O144": -1.28, "H198": 0.65, "Ru211": 1.69, "O228": -1.2, "O232": -1.23}, "moments_muB": {"cell": 1.0, "Ru211": 0.79}, "gap_eV": {"r²SCAN+rVV10": 1.08, "HSE06-D3(BJ)": 2.62}, "dipole_e_Å": 1.96, "other_bonds_since_the_reactants": "Hf48–O102, Hf110–O218 and Hf148–O194 formed, and O102–Hf110 parted"}, {"state": "the path's end", "is": "a minimum", "energy_eV": -0.94, "lengths_Å": {"H198–O232": 1.02, "Ru211–O144": 2.05, "O144–H198": 1.65, "Ru211–O228": 2.05, "Ru211–O232": 3.4}, "bonded_neighbours_Å": {"O144": "Ru211 2.05, Hf148 2.14, Hf110 2.24", "H198": "O232 1.02", "Ru211": "O242 1.98, O246 1.99, O214 2.00, O218 2.01, O228 2.05, O144 2.05", "O228": "C227 1.26, Ru211 2.05", "O232": "H198 1.02, C230 1.30"}, "bader_charges_e": {"O144": -1.29, "H198": 0.65, "Ru211": 1.69, "O228": -1.21, "O232": -1.22}, "moments_muB": {"cell": 1.0, "Ru211": 0.79}, "gap_eV": {"r²SCAN+rVV10": 1.03, "HSE06-D3(BJ)": 2.57}, "dipole_e_Å": 1.98, "other_bonds_since_the_reactants": "Hf48–O102 and Hf110–O218 formed, and O102–Hf110 parted"}, {"state": "the surface after the step", "is": "a minimum", "lengths_Å": {"Ru211–O144": 2.0}, "bonded_neighbours_Å": {"O144": "Ru211 2.00, Hf148 2.02, Hf110 2.11", "Ru211": "O242 1.99, O214 1.99, O246 2.00, O218 2.00, O144 2.00, O206 2.08"}, "bader_charges_e": {"O144": -1.27, "Ru211": 1.7}, "moments_muB": {"cell": 1.0, "Ru211": 0.81}, "gap_eV": {"r²SCAN+rVV10": 1.02, "HSE06-D3(BJ)": 2.61}, "band_edges_from_the_vacuum_eV": {"r²SCAN+rVV10": {"highest_filled": -4.14, "lowest_empty": -3.12}, "HSE06-D3(BJ)": {"highest_filled": -5.04, "lowest_empty": -2.42}}, "dipole_e_Å": 1.3, "other_bonds_since_the_reactants": "O206–Ru211 formed"}, {"state": "the leaving gas", "is": "a molecule of C₅H₈O₂", "lengths_Å": {"H198–O232": 1.04}, "bonded_neighbours_Å": {"H198": "O232 1.04", "O228": "C227 1.25", "O232": "H198 1.04, C230 1.31"}, "bader_charges_e": {"H198": 0.65, "O228": -1.2, "O232": -1.2}, "homo_lumo_gap_eV": {"r²SCAN+rVV10": 4.03, "HSE06-D3(BJ)": 4.89}}], "vibrations_at_its_top": {"method": "r²SCAN+rVV10, harmonic, with imaginary wavenumbers written as negative", "moving_atoms": "C15H22O6Ru", "zero_point_energy_less_the_reactants_eV": 0.04, "wavenumbers_per_cm": [3323, 3198, 3194, 3171, 3142, 3141, 3138, 3137, 3136, 3122, 3099, 3098, 3096, 3089, 3078, 3072, 3034, 3030, 3026, 3025, 3008, 3005, 1609, 1597, 1557, 1552, 1546, 1542, 1490, 1485, 1482, 1475, 1472, 1471, 1464, 1464, 1463, 1457, 1455, 1447, 1429, 1418, 1413, 1384, 1382, 1380, 1379, 1368, 1361, 1295, 1292, 1281, 1222, 1208, 1204, 1046, 1045, 1045, 1043, 1040, 1039, 1035, 1033, 1032, 1030, 1025, 1018, 966, 964, 960, 952, 949, 947, 935, 803, 799, 794, 770, 700, 693, 676, 665, 662, 652, 649, 625, 574, 555, 555, 537, 467, 448, 442, 440, 429, 410, 338, 320, 308, 290, 284, 277, 269, 258, 250, 240, 223, 201, 192, 185, 178, 170, 170, 164, 155, 143, 132, 127, 100, 90, 85, 75, 71, 65, 56, 54, 46, 36, 31, 23, 16, -62]}, "positions_Å": {"saddle 1": "Hf110 13.96 8.37 17.05; O144 13.34 6.30 17.23; Hf148 11.88 5.45 15.90; H198 14.12 5.71 17.16; Ru211 13.25 5.53 19.67; C212 11.94 6.22 23.62; C213 12.38 6.52 22.22; O214 12.59 5.47 21.52; C215 12.49 7.85 21.80; C216 12.82 8.31 20.52; C217 12.83 9.78 20.25; O218 13.12 7.56 19.52; H219 11.06 5.58 23.60; H220 11.73 7.12 24.19; H221 12.73 5.65 24.13; H222 12.25 8.60 22.53; H223 12.30 10.01 19.32; H224 13.87 10.09 20.09; H225 12.41 10.35 21.07; C226 17.08 5.72 21.72; C227 16.14 5.29 20.63; O228 15.05 5.94 20.59; C229 16.52 4.27 19.75; C230 15.83 4.00 18.57; C231 16.31 2.93 17.63; O232 14.79 4.62 18.21; H233 17.38 6.76 21.54; H234 16.55 5.71 22.68; H235 17.96 5.10 21.77; H236 17.45 3.75 19.95; H237 16.19 3.26 16.60; H238 15.67 2.05 17.76; H239 17.34 2.64 17.82; C240 9.03 4.94 19.49; C241 10.48 4.58 19.48; O242 11.30 5.53 19.14; C243 10.85 3.29 19.80; C244 12.18 2.79 19.84; C245 12.36 1.31 19.88; O246 13.22 3.49 19.83; H247 8.91 6.02 19.61; H248 8.51 4.44 20.31; H249 8.55 4.64 18.55; H250 10.06 2.57 19.96; H251 11.95 0.87 18.96; H252 13.42 1.06 19.97; H253 11.81 0.87 20.71", "the surface after the step": "Hf110 13.71 8.13 16.73; O144 12.93 6.31 17.45; Hf148 11.90 5.31 16.03; O206 14.71 7.92 18.61; Ru211 13.84 6.14 19.24; C212 15.08 6.17 23.30; C213 14.23 6.40 22.09; O214 14.79 6.07 20.98; C215 12.95 6.95 22.24; C216 12.07 7.32 21.21; C217 10.77 7.99 21.55; O218 12.27 7.16 19.97; H219 15.37 5.11 23.34; H220 14.57 6.44 24.22; H221 16.00 6.75 23.21; H222 12.64 7.17 23.25; H223 9.94 7.38 21.19; H224 10.71 8.95 21.03; H225 10.65 8.15 22.62; C240 12.39 2.19 19.84; C241 13.31 3.30 19.43; O242 12.84 4.48 19.66; C243 14.54 3.01 18.83; C244 15.48 3.93 18.35; C245 16.69 3.40 17.64; O246 15.39 5.20 18.41; H247 12.07 2.33 20.87; H248 12.87 1.21 19.74; H249 11.50 2.20 19.21; H250 14.77 1.96 18.70; H251 16.44 3.29 16.58; H252 17.52 4.10 17.73; H253 16.99 2.42 18.01"}}, {"sort": "scission of its Ru–acac bond", "equation": "Ru(acac)₃ → Ru(acac)₂* + acac*", "outcome": "All the structures that it had calculated, on any proposed path, were then linked to their near neighbours. The top that is given is the highest structure on the lowest such chain from the whole molecule to a product of this sort, perhaps at another site. That product is the one given on the surface. Any doubts or notes on a saddle or a path are the first search's.", "doubts": ["Its top is the highest structure on the lowest way through all that DFT's search calculated, and may be no true saddle.", "Some of these results are doubtful; see the notes after them."], "values": [{"quantity": "barrier, from the bound molecule to the approximate top", "eV": {"r²SCAN+rVV10": 1.3, "HSE06-D3(BJ)": 1.49, "optB88-vdW": 1.36, "rev-vdW-DF2": 1.3}, "agreement": "The slab's 4 methods with dispersion span 0.19 eV, or 15% of r²SCAN+rVV10's value."}, {"quantity": "energy of the approximate top, from the reactants apart", "eV": {"r²SCAN+rVV10": -0.26, "HSE06-D3(BJ)": -0.36, "optB88-vdW": -0.32, "rev-vdW-DF2": 0.11}, "agreement": "The slab's 4 methods with dispersion disagree on the sign, and span 0.47 eV, or 181% of r²SCAN+rVV10's value."}, {"quantity": "reaction energy with all the products on the surface, from the reactants apart", "eV": {"r²SCAN+rVV10": -1.3, "HSE06-D3(BJ)": -1.39, "optB88-vdW": -1.29, "rev-vdW-DF2": -0.78}, "agreement": "The slab's 4 methods with dispersion agree on the sign, and span 0.61 eV, or 47% of r²SCAN+rVV10's value."}], "notes": ["Where two minima follow each other on the path, the saddle between them wasn't located. They can differ in conformation or in bonding."], "states": [{"state": "the approximate top", "lengths_Å": {"Ru211–O205": 2.42, "O228–Hf141": 4.21, "Ru211–O228": 2.36, "Ru211–O232": 2.05}, "bonded_neighbours_Å": {"Hf141": "O199 2.01, O111 2.04, O159 2.05, O139 2.12, O133 2.22, O121 2.26", "O205": "H207 0.96, Hf109 2.03", "Ru211": "O242 1.97, O214 2.03, O246 2.03, O232 2.05, O218 2.05, O228 2.36", "O228": "C227 1.27, Ru211 2.36", "O232": "C230 1.27, Ru211 2.05"}, "bader_charges_e": {"Hf141": 2.71, "O205": -1.21, "Ru211": 1.68, "O228": -1.19, "O232": -1.18}, "moments_muB": {"cell": 1.0, "Ru211": 0.78}, "gap_eV": {"r²SCAN+rVV10": 1.25, "HSE06-D3(BJ)": 2.66}, "dipole_e_Å": 1.28}, {"state": "the products together on the surface", "bonded_neighbours_Å": {"Hf141": "8 O at 2.03 to 2.64", "O205": "H207 0.98, Ru211 2.09, Hf109 2.18", "Ru211": "O214 1.97, O242 1.98, O246 2.01, O218 2.02, O205 2.09, O199 2.13", "O228": "C227 1.29, Hf141 2.16", "O232": "C230 1.26, Hf141 2.38"}, "bader_charges_e": {"Hf141": 2.77, "O205": -1.21, "Ru211": 1.68, "O228": -1.26, "O232": -1.23}, "moments_muB": {"cell": 1.0, "Ru211": 0.8}, "gap_eV": {"r²SCAN+rVV10": 1.12, "HSE06-D3(BJ)": 2.7}, "dipole_e_Å": 1.92}], "notes_on_the_results": {"doubts": ["A stretch of that way, between two like minima, has no located saddle, and a higher one may lie there.", "Ru211–O232 parted between intermediate 1 and intermediate 2, where no saddle was located, so the saddles given are those of other parts of the step.", "Intermediate 2 lies 0.70 eV above intermediate 1. No path up to it was converged, so a higher saddle may lie there."]}}], "rates": {"about": "Rates are by transition-state theory, from each named method's energies on r²SCAN+rVV10's structures, with a value for each temperature. The spread is the range of the methods' logarithms. rev-vdW-DF2 and optB88-vdW are close kin, so their agreement shows little. Gases are ideal, with their translation, rigid rotation, symmetry number and spin. Calculated vibrations are r²SCAN+rVV10's harmonic ones, of the whole molecule and of the surface's light atoms that it engages. A small imaginary one counts as real, and any under 50 cm⁻¹ is raised to that. Every site is taken to cover 0.2 nm², to match the calculated one, to ignore its neighbours and to trap each molecule that strikes it while it's empty. Desorption follows from that by detailed balance. “At once” marks a constant over kT/h, about 10¹³ s⁻¹, where this theory fails and no spread is given. A reaction's rate is how fast an unreacted site is converted for good, if that were its only reaction. A product can fall back until its by-product leaves, or until a further step uses it up, which is assumed to take a second. Only the time that a site spends unreacted is counted, so a rate can exceed that step's. The rate includes the wait for a molecule, so it can't exceed the collisions, and methods that all reach that limit may still differ on the barrier. Tunnelling, other conformers and a weakly bound molecule's free gliding are left out, so the spread isn't the whole error. These are single steps on an ideal face, and not rates of growth.", "celsius": [150, 250, 350, 450], "gas_pressure_Pa": 10, "log10_collisions_with_a_site_per_second": [4.1, 4.1, 4.0, 4.0], "the_whole_molecule": {"vibrations": "calculated", "entropy_of_adsorption_J_per_mol_K_at_250_C_and_1_bar": -251, "desorption": {"log10_prefactor_per_second_at_250_C": 20.9, "arrhenius_activation_energy_eV_at_250_C": {"r²SCAN+rVV10": 1.46, "rev-vdW-DF2": 1.09, "optB88-vdW": 1.58, "HSE06-D3(BJ)": 1.75}, "log10_rate_constant_per_second": {"r²SCAN+rVV10": [3.5, 6.9, 9.1, 10.7], "rev-vdW-DF2": [7.9, 10.4, 12.1, "at once"], "optB88-vdW": [2.1, 5.7, 8.1, 9.9], "HSE06-D3(BJ)": [0.1, 4.1, 6.8, 8.7], "spread": [7.8, 6.3, 5.3, null]}}, "log10_share_of_sites_taken_if_it_did_not_react": {"r²SCAN+rVV10": [-0.1, -2.8, -5.1, -6.7], "rev-vdW-DF2": [-3.8, -6.3, -8.0, -9.3], "optB88-vdW": [0.0, -1.6, -4.1, -5.9], "HSE06-D3(BJ)": [0.0, -0.3, -2.7, -4.7], "spread": [3.8, 6.0, 5.3, 4.6]}}, "reactions": [{"equation": "O–H* + Ru(acac)₃ → O–Ru(acac)₂* + Hacac", "vibrations": "calculated", "over_its_transition_state_from_the_bound_molecule": {"log10_prefactor_per_second_at_250_C": 12.8, "arrhenius_activation_energy_eV_at_250_C": {"r²SCAN+rVV10": 1.3, "rev-vdW-DF2": 1.3, "optB88-vdW": 1.31, "HSE06-D3(BJ)": 1.51}, "log10_rate_constant_per_second": {"r²SCAN+rVV10": [-2.7, 0.3, 2.3, 3.7], "rev-vdW-DF2": [-2.7, 0.3, 2.3, 3.7], "optB88-vdW": [-2.8, 0.1, 2.2, 3.6], "HSE06-D3(BJ)": [-5.2, -1.7, 0.6, 2.3], "spread": [2.5, 2.0, 1.7, 1.4]}}, "log10_reverse_rate_constant_per_second": {"r²SCAN+rVV10": [5.6, 7.2, 8.3, 9.0], "rev-vdW-DF2": [5.6, 7.2, 8.3, 9.0], "optB88-vdW": [5.5, 7.1, 8.2, 9.0], "HSE06-D3(BJ)": [5.8, 7.3, 8.4, 9.1], "spread": [0.3, 0.2, 0.2, 0.1]}, "desorption_of_its_by_product": "at once", "log10_chance_that_a_colliding_molecule_reacts_before_it_leaves": {"r²SCAN+rVV10": [-6.2, -6.6, -6.8, -7.0], "rev-vdW-DF2": [-10.6, -10.1, -9.8, -9.5], "optB88-vdW": [-4.9, -5.5, -6.0, -6.2], "HSE06-D3(BJ)": [-5.2, -5.8, -6.2, -6.4], "spread": [5.7, 4.6, 3.8, 3.3]}, "log10_rate_per_site_per_second_if_it_were_the_only_reaction": {"r²SCAN+rVV10": [-2.8, -2.5, -2.8, -3.0], "rev-vdW-DF2": [-6.5, -6.1, -5.8, -5.5], "optB88-vdW": [-2.8, -1.5, -1.9, -2.2], "HSE06-D3(BJ)": [-5.2, -2.0, -2.1, -2.4], "spread": [3.7, 4.6, 3.9, 3.3]}}, {"equation": "Ru(acac)₃ → Ru(acac)₂* + acac*", "note": "An approximate top stands in for its transition state, so its rate is rough. By r²SCAN+rVV10 at 150 °C its product mostly falls back, so its rate rests on the assumed further step, and would be higher if that is quicker.", "vibrations": "calculated", "over_its_transition_state_from_the_bound_molecule": {"log10_prefactor_per_second_at_250_C": 13.1, "log10_rate_constant_per_second": {"r²SCAN+rVV10": [-2.4, 0.5, 2.5, 4.0], "rev-vdW-DF2": [-2.5, 0.5, 2.5, 4.0], "optB88-vdW": [-3.2, -0.1, 2.0, 3.6], "HSE06-D3(BJ)": [-4.7, -1.3, 1.0, 2.7], "spread": [2.3, 1.8, 1.5, 1.3]}}, "log10_rate_per_site_per_second_if_it_were_the_only_reaction": {"r²SCAN+rVV10": [-5.4, -7.4, -9.3, -10.6], "rev-vdW-DF2": [-10.8, -12.4, -13.5, -14.3], "optB88-vdW": [-6.8, -7.5, -9.4, -10.7], "HSE06-D3(BJ)": [-7.7, -6.9, -8.6, -10.0], "spread": [5.4, 5.5, 4.9, 4.3]}}]}, "run_times": ["placing of the adsorbate's starts, by geometry alone: 14 s on 4 vCPUs (Intel Xeon).", "relaxations with a learned potential, and not DFT, 2 runs (253 atoms): 2 to 86 s each on one shared H100.", "anneals by molecular dynamics, and relaxations with a learned potential, and not DFT, 4 runs (238 to 253 atoms): 26 to 76 s each on one shared H100.", "search for poses with the learned potential PET-MAD-S 1.6.0 and D3 (253 atoms): 4,984 s on 16 vCPUs (AMD EPYC).", "r²SCAN+rVV10 relaxation, with the learned potential PET-MAD choosing the steps, 7 runs (210 atoms): 171 to 1,886 s each on 16 vCPUs (AMD EPYC, Intel Xeon).", "r²SCAN+rVV10 single point, with a search for lower electronic states, 6 runs (210 atoms): 352 to 2,228 s each on 16 vCPUs (AMD EPYC, Intel Xeon).", "r²SCAN+rVV10 relaxation of a molecule in the DFT code, with the learned potential PET-MAD choosing the steps (43 atoms): 376 s on 16 vCPUs (AMD EPYC).", "r²SCAN+rVV10 single point of a molecule in the DFT code, with a search for lower electronic states (43 atoms): 114 s on 16 vCPUs (AMD EPYC).", "r²SCAN+rVV10 relaxation, with the learned potential PET-MAD choosing the steps, 12 runs (238 to 253 atoms): 601 to 2,298 s each on 32 vCPUs (AMD EPYC, Intel Xeon).", "r²SCAN+rVV10 single point, with a search for lower electronic states, 28 runs (210 to 253 atoms): 356 to 2,903 s each on 32 vCPUs (AMD EPYC, Intel Xeon).", "search for the step's paths with the learned potential PET-MAD and D3(BJ), 2 runs (253 atoms): 11,410 to 37,739 s each on 32 vCPUs (AMD EPYC).", "first guesses at the step's saddles with the learned potential PET-MAD and D3(BJ), 2 runs (253 atoms): 886 to 1,051 s each on 16 vCPUs (Intel Xeon).", "searches for saddles and their ends with a learned potential, and not DFT, 6 runs (253 atoms): 23 to 1,114 s each on one shared H100.", "turning groups about their bonds, with no energies, 2 runs: 6 s each on 4 vCPUs (AMD EPYC).", "checks of the proposed structures with the learned potential PET-MAD and D3(BJ), 2 runs (253 atoms): 863 to 1,375 s each on 8 vCPUs (Intel Xeon).", "r²SCAN+rVV10 search for saddles and their ends in the DFT code, with the learned potential PET-MAD choosing the steps, 8 runs (253 atoms): 4,396 to 36,722 s each on 32 vCPUs (AMD EPYC, Intel Xeon).", "r²SCAN+rVV10 relaxation of a molecule in the DFT code, with the learned potential PET-MAD choosing the steps (15 atoms): 79 s on 8 vCPUs (Intel Xeon).", "r²SCAN+rVV10 single point of a molecule in the DFT code, with a search for lower electronic states (15 atoms): 95 s on 8 vCPUs (Intel Xeon).", "rev-vdW-DF2 single point of a molecule in the DFT code, with a search for lower electronic states (43 atoms): 78 s on 16 vCPUs (AMD EPYC).", "optB88-vdW single point of a molecule in the DFT code, with a search for lower electronic states (43 atoms): 86 s on 16 vCPUs (AMD EPYC).", "HSE06-D3(BJ) single point of a molecule in the DFT code, with a search for lower electronic states (43 atoms): 18 s on one H200.", "rev-vdW-DF2 single point of a molecule in the DFT code, with a search for lower electronic states (15 atoms): 69 s on 8 vCPUs (Intel Xeon).", "optB88-vdW single point of a molecule in the DFT code, with a search for lower electronic states (15 atoms): 72 s on 8 vCPUs (Intel Xeon).", "HSE06-D3(BJ) single point of a molecule in the DFT code, with a search for lower electronic states (15 atoms): 48 s on 8 vCPUs (Intel Xeon).", "rev-vdW-DF2 single point, with a search for lower electronic states (210 atoms): 229 s on 16 vCPUs (AMD EPYC).", "optB88-vdW single point, with a search for lower electronic states (210 atoms): 251 s on 16 vCPUs (AMD EPYC).", "HSE06-D3(BJ) single point, with a search for lower electronic states (210 atoms): 45 s on one H200.", "rev-vdW-DF2 single points on 5 structures in the DFT code, with a search for lower electronic states, 2 runs (253 atoms): 1,143 to 1,209 s each on 32 vCPUs (AMD EPYC).", "optB88-vdW single points on 5 structures in the DFT code, with a search for lower electronic states, 2 runs (253 atoms): 2,717 to 7,932 s each on 32 vCPUs (Intel Xeon).", "HSE06-D3(BJ) single points on 5 structures in the DFT code, with a search for lower electronic states, 2 runs (253 atoms): 9,791 to 15,605 s each on 60 vCPUs (AMD EPYC, Intel Xeon).", "rev-vdW-DF2 single points on 6 structures in the DFT code, with a search for lower electronic states (253 atoms): 2,169 s on 32 vCPUs (AMD EPYC).", "optB88-vdW single points on 6 structures in the DFT code, with a search for lower electronic states (253 atoms): 1,599 s on 32 vCPUs (AMD EPYC).", "HSE06-D3(BJ) single points on 6 structures in the DFT code, with a search for lower electronic states (253 atoms): 9,757 s on 60 vCPUs (AMD EPYC).", "a run of the DFT code that needed more memory (210 atoms): 393 s on 16 vCPUs (AMD EPYC).", "r²SCAN+rVV10 force constants by finite differences in the DFT code, 34 runs (238 to 253 atoms): 1,898 to 7,796 s each on 32 vCPUs (AMD EPYC, Intel Xeon).", "r²SCAN+rVV10 force constants by finite differences in the DFT code, 8 runs (43 to 210 atoms): 389 to 2,509 s each on 16 vCPUs (AMD EPYC, Intel Xeon).", "rev-vdW-DF2 single point, with a search for lower electronic states, 3 runs (253 atoms): 256 to 408 s each on 32 vCPUs (AMD EPYC, Intel Xeon).", "optB88-vdW single point, with a search for lower electronic states, 3 runs (253 atoms): 225 to 365 s each on 32 vCPUs (AMD EPYC).", "HSE06-D3(BJ) single point, with a search for lower electronic states, 3 runs (253 atoms): 1,381 to 2,230 s each on 60 vCPUs (AMD EPYC).", "r²SCAN+rVV10 force constants by finite differences in the DFT code (15 atoms): 431 s on 8 vCPUs (AMD EPYC).", "ωB97M-V single point, with a search for lower electronic states (253 atoms): 5,400 s on 60 vCPUs (AMD EPYC)."]}